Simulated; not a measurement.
{"material": "amorphous SiO₂/largely crystalline HfO₂ with an oxide layer of 75% Ga and 25% Nb", "family": "dipole layers between amorphous silica and largely crystalline hafnia", "design": {"dopant": "Nb", "codopant": "Ga", "share": 75}, "added_cations_1e14_per_cm2": {"Ga": 5.44, "Nb": 1.81}, "method": "Learned potentials made this structure. NEP89 quenched the two films, and PET-MAD relaxed them, and then, with every mass set to 25 u, melted the middle of the stack at 5000 K, held it at 3200 K for 4.5 ps, cooled it to 1400 K in 9 ps and then to 100 K, and relaxed it. r²SCAN at 500 eV (PAW, Γ point, dipole correction) then relaxed it for up to 12 steps, towards 0.12 eV/Å. Atoms tagged 0 stayed where the potentials put them, and those tagged 2 moved as one body. The undoped stacks' and crystalline oxides' values were calculated beforehand in the DFT code, with the same PAW files. A threshold shift is the vacuum step of a blank, which is the same stack with a layer of HfO₂, less this stack's.", "check_against_measurements": "This method missed its check: for six elements, differences between mean shifts were 0.32 V off, where 0.25 was allowed and predicting no change gives 0.44. That supports a large change's direction, and not its size. The other quantities are unchecked. No measured shift was compared for Ga. No measured shift was compared for Nb.", "limits": "There is no silicon channel, gate metal or fixed charge, and the layer was put at the interface by hand. The potentials have no explicit long-range electrostatics. PET-MAD's energies favour large dipoles more than r²SCAN's do, so it probably exaggerates differences between layers. The slab's free faces can set its gap. The melt's height is fixed by an assumed volume for each oxide, which the added thickness mostly repeats.", "note": "This is one small glass. Its step scatters from glass to glass by 0.6 to 1.2 V, depending on the layer, so only the mean of many is a prediction. A state's shares are as the DFT code divides it among the atoms, and another division would give other shares.", "zero_of_the_shifts": "The blank only adds HfO₂ to HfO₂, which should shift nothing, yet its vacuum step lies 0.26 ± 0.05 V from that of the stack with no layer, for an unknown cause. So the zero of these shifts is unsure by about that much, and those from the blank were mostly more negative than the measured ones.", "threshold_shift_of_all_cells_V": {"mean": 0.107, "standard_error": 0.062, "cells": 126, "mean_from_the_stack_with_no_layer": 0.369}, "r2SCAN": {"vacuum_step_hafnia_less_silica_eV": -1.21, "slab_gap_eV": 3.051, "highest_filled_state_shares": {"Si": 0.03, "O": 0.94, "Hf": 0.0, "Ga": 0.03, "Nb": 0.0}, "lowest_empty_state_shares": {"Si": 0.0, "O": 0.31, "Hf": 0.04, "Ga": 0.02, "Nb": 0.62}, "threshold_shift_V": 0.589, "largest_force_left_eV_per_angstrom": 0.112, "dopants": {"Ga": {"effective_coordination_number": 3.84, "oxygen_bond_angstrom": 1.847, "share_of_its_oxygens_on_Si": 0.32, "share_of_its_oxygens_on_Hf": 0.68}, "Nb": {"effective_coordination_number": 5.15, "oxygen_bond_angstrom": 1.949, "share_of_its_oxygens_on_Si": 0.0, "share_of_its_oxygens_on_Hf": 0.8}}, "Si_O_Si_bridges": 42, "oxygens_on_one_Si": 12, "O_O_bonds": 0}, "structure_from_the_learned_potentials": {"cell_angstrom": [10.5, 10.5, 29.0], "elements": "Si O O Si Si O O O O Si O O O Si O Si O Si O O O O Si O Si Si Si Si O O Si O O O Si Si Si Si O O O O Si O O O Si O O O O O O O O Si O O O O O O O O O Si O Si O Si O Si O O O Hf O O Hf O Hf Hf Hf O O Hf Hf O Hf O O O Hf O Hf O O O O O Hf Hf O O Hf O Hf O O O O O O Hf Hf O O Hf O O O O O Hf O Hf O O O Hf O Hf O O O Hf Hf O O Hf O O O O O Ga Ga Nb O O O O O O Ga O O Ga O Ga O O Ga O Nb O", "tags": "0111101011101010110111000111001100110100100001010011111111011110001000012122112121212112222112111121222122111121111221221211222222122112121121211111111111111111111111", "positions_angstrom": [[6.169, 8.598, 8.502], [0.165, 10.468, 11.98], [9.764, 3.077, 9.869], [9.151, 0.394, 11.462], [6.692, 4.137, 14.864], [3.147, 6.063, 6.743], [1.457, 2.513, 13.642], [7.966, 6.501, 6.0], [5.532, 8.056, 9.892], [6.196, 9.168, 13.875], [7.519, 5.826, 18.278], [3.481, 0.656, 8.163], [6.252, 4.023, 13.318], [1.668, 5.991, 7.433], [7.077, 8.271, 14.878], [1.436, 3.488, 6.134], [0.371, 8.899, 15.209], [3.078, 9.026, 14.492], [7.749, 8.847, 8.694], [7.636, 2.791, 15.123], [5.052, 1.131, 10.182], [1.876, 6.781, 11.378], [9.06, 3.06, 6.48], [9.16, 4.525, 7.124], [2.323, 1.757, 8.351], [9.436, 4.169, 11.017], [6.288, 4.453, 11.746], [0.83, 6.65, 10.172], [2.502, 4.258, 5.121], [5.231, 5.897, 5.343], [8.718, 7.78, 9.474], [7.812, 4.329, 11.153], [0.892, 1.212, 8.872], [1.892, 6.64, 8.913], [6.309, 7.448, 11.192], [0.617, 3.904, 13.721], [6.396, 6.218, 6.487], [1.529, 6.736, 12.967], [6.425, 4.864, 7.424], [9.197, 1.808, 7.513], [6.084, 8.431, 12.431], [5.918, 7.503, 7.343], [6.14, 3.351, 6.847], [2.119, 2.193, 6.798], [5.834, 2.175, 7.917], [2.993, 2.683, 9.591], [3.899, 4.96, 5.77], [4.667, 9.183, 14.442], [10.445, 3.09, 5.539], [4.702, 3.563, 6.098], [7.592, 5.384, 15.244], [2.799, 8.452, 16.04], [10.297, 5.442, 10.427], [10.051, 3.929, 12.5], [5.777, 5.979, 11.603], [4.112, 2.322, 10.776], [5.128, 3.562, 11.036], [9.058, 0.619, 9.852], [7.493, 2.953, 5.965], [3.435, 1.765, 12.139], [7.842, 7.142, 10.669], [10.268, 8.005, 10.176], [2.613, 7.742, 13.61], [9.209, 6.753, 8.331], [0.376, 6.528, 6.513], [5.028, 0.92, 8.581], [8.51, 1.655, 12.234], [9.854, 1.72, 8.996], [5.696, 10.062, 8.081], [9.309, 6.097, 6.883], [1.32, 4.409, 7.494], [2.768, 1.545, 13.602], [7.373, 10.194, 22.061], [5.48, 1.264, 20.218], [2.12, 2.459, 23.827], [5.624, 3.83, 22.352], [9.317, 6.311, 19.914], [0.012, 7.291, 13.078], [3.875, 6.414, 23.454], [10.036, 1.445, 17.608], [2.123, 3.829, 22.354], [3.691, 3.295, 16.332], [9.122, 9.08, 22.354], [6.005, 3.751, 20.136], [5.626, 5.269, 23.878], [7.315, 2.202, 19.776], [0.439, 7.551, 19.75], [7.372, 7.668, 21.87], [0.375, 6.416, 23.454], [0.37, 7.668, 21.87], [9.123, 7.71, 23.827], [5.695, 8.79, 20.218], [2.399, 9.716, 18.265], [5.625, 0.019, 23.877], [1.886, 4.858, 18.405], [7.154, 0.531, 18.46], [7.795, 3.332, 17.98], [9.076, 3.487, 20.26], [2.12, 7.709, 23.829], [0.288, 9.09, 18.155], [2.122, 9.08, 22.356], [7.375, 6.415, 23.453], [3.868, 7.668, 21.871], [2.431, 10.455, 13.969], [0.373, 1.166, 23.452], [0.373, 10.193, 22.064], [0.322, 2.223, 19.568], [7.509, 8.498, 18.176], [1.898, 6.139, 20.114], [10.438, 3.986, 18.124], [0.369, 2.417, 21.868], [1.16, 6.726, 17.873], [4.065, 0.29, 18.347], [5.762, 4.749, 18.353], [7.404, 7.329, 19.799], [9.123, 0.018, 23.878], [3.867, 2.417, 21.868], [7.409, 7.058, 16.351], [0.375, 4.944, 22.064], [2.124, 0.018, 23.878], [2.12, 8.77, 20.18], [5.62, 2.46, 23.823], [2.005, 3.464, 20.159], [3.804, 6.981, 19.953], [2.126, 5.267, 23.879], [3.874, 1.166, 23.452], [9.12, 2.46, 23.823], [3.874, 4.944, 22.064], [5.621, 7.71, 23.826], [9.124, 3.831, 22.352], [8.893, 9.886, 16.644], [7.374, 1.167, 23.45], [3.872, 10.193, 22.064], [2.877, 5.221, 16.467], [5.706, 6.278, 19.936], [5.623, 9.081, 22.353], [3.646, 2.085, 19.526], [7.369, 2.42, 21.867], [9.18, 0.953, 19.896], [9.284, 2.972, 16.452], [9.124, 5.269, 23.878], [9.104, 8.828, 20.155], [7.374, 4.946, 22.062], [3.836, 5.212, 18.838], [2.333, 2.91, 17.779], [0.311, 7.652, 16.544], [3.72, 6.935, 16.713], [8.818, 10.018, 18.531], [10.434, 3.958, 15.194], [5.475, 6.512, 16.945], [9.656, 1.372, 14.963], [8.424, 9.461, 11.785], [1.593, 5.225, 13.566], [9.313, 6.78, 16.622], [8.937, 4.79, 18.914], [1.747, 0.347, 16.689], [3.708, 2.094, 14.796], [7.993, 1.385, 13.927], [1.878, 0.896, 19.524], [5.606, 10.244, 19.161], [4.818, 2.87, 18.005], [3.656, 8.024, 18.288], [10.068, 8.731, 12.145], [5.495, 4.096, 15.948], [0.066, 0.058, 15.98], [6.689, 0.19, 13.939]]}, "structure_after_r2SCAN": {"cell_angstrom": [10.5, 10.5, 29.0], "elements": "Si O O Si Si O O O O Si O O O Si O Si O Si O O O O Si O Si Si Si Si O O Si O O O Si Si Si Si O O O O Si O O O Si O O O O O O O O Si O O O O O O O O O Si O Si O Si O Si O O O Hf O O Hf O Hf Hf Hf O O Hf Hf O Hf O O O Hf O Hf O O O O O Hf Hf O O Hf O Hf O O O O O O Hf Hf O O Hf O O O O O Hf O Hf O O O Hf O Hf O O O Hf Hf O O Hf O O O O O Ga Ga Nb O O O O O O Ga O O Ga O Ga O O Ga O Nb O", "tags": "0111101011101010110111000111001100110100100001010011111111011110001000012122112121212112222112111121222122111121111221221211222222122112121121211111111111111111111111", "positions_angstrom": [[6.169, 8.598, 8.502], [0.157, 10.543, 11.955], [9.781, 3.097, 9.846], [9.13, 0.46, 11.47], [6.674, 4.32, 14.761], [3.147, 6.063, 6.743], [1.403, 2.619, 13.532], [7.966, 6.501, 6.0], [5.512, 8.078, 9.877], [6.15, 9.355, 13.785], [7.514, 6.088, 18.154], [3.481, 0.656, 8.163], [6.283, 4.093, 13.211], [1.668, 5.991, 7.433], [7.086, 8.515, 14.784], [1.436, 3.488, 6.134], [0.342, 9.146, 15.061], [3.034, 9.19, 14.4], [7.749, 8.847, 8.694], [7.576, 2.962, 15.078], [5.044, 1.165, 10.176], [1.862, 6.89, 11.348], [9.06, 3.06, 6.48], [9.16, 4.525, 7.124], [2.323, 1.757, 8.351], [9.424, 4.222, 10.954], [6.292, 4.53, 11.648], [0.82, 6.71, 10.151], [2.502, 4.258, 5.121], [5.231, 5.897, 5.343], [8.72, 7.79, 9.464], [7.8, 4.409, 11.023], [0.892, 1.212, 8.872], [1.892, 6.64, 8.913], [6.296, 7.52, 11.187], [0.598, 4.027, 13.64], [6.396, 6.218, 6.487], [1.515, 6.832, 12.929], [6.425, 4.864, 7.424], [9.197, 1.808, 7.513], [6.037, 8.54, 12.382], [5.918, 7.503, 7.343], [6.14, 3.351, 6.847], [2.119, 2.193, 6.798], [5.834, 2.175, 7.917], [3.002, 2.726, 9.534], [3.899, 4.96, 5.77], [4.625, 9.307, 14.359], [10.445, 3.09, 5.539], [4.702, 3.563, 6.098], [7.579, 5.574, 15.121], [2.736, 8.68, 15.958], [10.302, 5.487, 10.381], [9.99, 4.043, 12.462], [5.766, 6.053, 11.588], [4.128, 2.401, 10.713], [5.149, 3.644, 10.916], [9.047, 0.631, 9.852], [7.493, 2.953, 5.965], [3.441, 1.911, 12.083], [7.843, 7.22, 10.693], [10.252, 8.053, 10.159], [2.568, 7.867, 13.576], [9.209, 6.753, 8.331], [0.376, 6.528, 6.513], [5.028, 0.92, 8.581], [8.489, 1.758, 12.172], [9.854, 1.72, 8.996], [5.696, 10.062, 8.081], [9.309, 6.097, 6.883], [1.32, 4.409, 7.494], [2.746, 1.7, 13.523], [7.382, 10.494, 21.92], [5.477, 1.544, 20.079], [2.128, 2.758, 23.686], [5.632, 4.13, 22.21], [9.324, 6.608, 19.761], [-0.014, 7.344, 13.056], [3.884, 6.713, 23.313], [10.018, 1.671, 17.479], [2.132, 4.128, 22.213], [3.654, 3.55, 16.202], [9.131, 9.38, 22.213], [5.99, 4.033, 20.005], [5.635, 5.568, 23.737], [7.309, 2.479, 19.642], [0.447, 7.836, 19.62], [7.38, 7.968, 21.729], [0.384, 6.715, 23.313], [0.379, 7.967, 21.729], [9.132, 8.009, 23.686], [5.718, 9.098, 20.077], [2.408, 9.992, 18.112], [5.634, 0.318, 23.736], [1.873, 5.139, 18.276], [7.152, 0.802, 18.328], [7.787, 3.58, 17.866], [9.079, 3.788, 20.129], [2.129, 8.008, 23.688], [0.284, 9.368, 18.018], [2.131, 9.379, 22.214], [7.384, 6.715, 23.312], [3.877, 7.967, 21.73], [2.418, 10.614, 13.86], [0.382, 1.465, 23.311], [0.382, 10.492, 21.923], [0.33, 2.494, 19.437], [7.527, 8.753, 18.028], [1.887, 6.415, 19.997], [10.435, 4.252, 17.994], [0.378, 2.716, 21.727], [1.179, 7.02, 17.757], [4.055, 0.587, 18.2], [5.736, 5.035, 18.23], [7.4, 7.61, 19.662], [9.132, 0.318, 23.736], [3.875, 2.716, 21.727], [7.437, 7.273, 16.22], [0.384, 5.244, 21.923], [2.133, 0.317, 23.737], [2.142, 9.046, 20.034], [5.629, 2.76, 23.682], [2.01, 3.745, 20.029], [3.788, 7.274, 19.825], [2.135, 5.567, 23.738], [3.882, 1.466, 23.311], [9.129, 2.76, 23.682], [3.882, 5.243, 21.923], [5.63, 8.009, 23.684], [9.132, 4.13, 22.211], [8.893, 10.114, 16.505], [7.383, 1.466, 23.309], [3.881, 10.492, 21.923], [2.871, 5.488, 16.356], [5.697, 6.577, 19.794], [5.631, 9.38, 22.212], [3.64, 2.373, 19.397], [7.377, 2.719, 21.726], [9.177, 1.246, 19.758], [9.244, 3.189, 16.35], [9.133, 5.568, 23.736], [9.102, 9.128, 20.016], [7.383, 5.245, 21.921], [3.821, 5.515, 18.711], [2.317, 3.182, 17.663], [0.312, 7.924, 16.419], [3.724, 7.188, 16.608], [8.814, 10.294, 18.391], [10.453, 4.14, 15.121], [5.484, 6.776, 16.808], [9.6, 1.602, 14.842], [8.409, 9.545, 11.871], [1.62, 5.305, 13.469], [9.343, 6.993, 16.484], [8.946, 5.072, 18.774], [1.734, 0.621, 16.54], [3.653, 2.282, 14.72], [7.914, 1.558, 13.858], [1.872, 1.169, 19.383], [5.594, 10.536, 19.007], [4.795, 3.166, 17.881], [3.7, 8.316, 18.156], [10.064, 8.812, 12.157], [5.443, 4.351, 15.795], [0.056, 0.309, 15.836], [6.565, 0.405, 13.817]]}, "run_times": ["melt and quench of 2 cells with the learned potential PET-MAD, 64 runs (166 atoms): 2,062 to 4,913 s each on 4 vCPUs (AMD EPYC, Intel Xeon).", "r²SCAN relaxation, 128 runs (166 atoms): 105 to 1,262 s each on 16 vCPUs (AMD EPYC, Intel Xeon).", "HSE06 single point, 4 runs (166 atoms): 441 to 734 s each on 16 vCPUs (AMD EPYC)."]}